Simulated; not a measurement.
{"formula": "ScTiZnAl", "space_group": "I-4m2", "property": "magnetic ground state among collinear orders", "method": {"name": "r²SCAN", "program": "dft", "known_error": "On metals with no moment on V to Ni or in an f shell in our tests, it told rightly whether a magnet has a net moment or is an antiferromagnet in 4 of 7, gave moments to 7 of 18 that have no magnetic order, and made weak magnets' moments several times too large. Its competing phases and elements may have used any of our builds. Put on one zero, their energies agreed within 0.13 meV per atom in nine of ten, but about one magnetic run in fifty ended in another state."}, "notes": ["The moments are spins alone, and a site's is that within a sphere whose radius is about 0.4 of its atom's shortest bond.", "r²SCAN can give a metal moments that are too large, or that the real one lacks, and can choose the wrong order."], "caution": "Some of these results are doubtful; see the notes after them.", "structure": {"cell": {"a": 4.178, "c": 7.935}, "sites": [["Sc", "2a", 0, 0, 0], ["Ti", "2b", 0, 0, 0.5], ["Zn", "2c", 0, 0.5, 0.25], ["Al", "2d", 0, 0.5, 0.75]], "relaxed_in": "r²SCAN", "starting_structure": "a calculated one from the Open Quantum Materials Database"}, "values": {"magnetic_order": "antiferromagnetic", "kind_of_order_is_decided_in_this_method": true, "net_moment_μB_per_formula_unit": 0.0, "site_moments_μB": {"Ti": [1.08, -1.08]}, "list_of_orders": [{"order": "the ground state's order (spins opposed in all of the Ti–Ti pairs at 4.18 Å and half at 4.95 Å)", "energy_meV_per_magnetic_atom": -28}, {"order": "spins opposed in none of the Ti–Ti pairs at 4.18 Å and all at 4.95 Å", "energy_meV_per_magnetic_atom": -15.0}, {"order": "parallel spins", "energy_meV_per_magnetic_atom": 0}, {"order": "spins opposed in half of the Ti–Ti pairs at 4.18 Å and half at 4.95 Å", "energy_meV_per_magnetic_atom": 11.3}]}, "ground_state": {"method": "r²SCAN", "program": "dft", "energy_above_hull_meV_per_atom": 66}, "notes_on_the_results": {"notes": ["By their coarse meshes of k-points, the list's energies can be several meV off.", "The crystal's relaxation began in space group F-43m with 4 atoms in the primitive cell, and didn't keep that symmetry.", "Spins are opposed in all of the Ti–Ti pairs at 4.18 Å and in half at 4.95 Å. The spins form (111) layers 1.4 Å apart, two up and two down. In the usual cubic axes of the undistorted crystal, they are (210) layers.", "This is the lowest state found from 13 collinear starts. The list's distances and energies, per Ti, are from rougher runs with fewer k-points, on one structure close to the final one. With the two compared states relaxed and with the full k-points, this state lies 21 meV per Ti below parallel spins.", "Parallel spins gain 119 meV per Ti by a distortion that changes the crystal's symmetry, to which an opposed order led, and the comparison allows for that."]}}